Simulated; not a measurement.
{"formula": "Bi2NiRuO6", "space_group": "P2_1/c", "property": "magnetic ground state among collinear orders", "method": {"name": "r²SCAN+U (U = 2.4 eV on Ni)", "program": "dft", "known_error": "On oxides and halides with a U in our tests, it told rightly whether a magnet has a net moment or is an antiferromagnet in 158 of 184, missed measured ordered moments by 0.3 μB on average, and gave an order to 10 of 11 that really have none. Its competing phases and elements may have used any of our builds. Put on one zero, their energies agreed within 0.13 meV per atom in nine of ten, but about one magnetic run in fifty ended in another state."}, "notes": ["The moments are spins alone, and a site's is that within a sphere whose radius is about 0.4 of its atom's shortest bond. That holds only a third to three quarters of a 4d or 5d ion's spin.", "A label such as O1 counts that element's sites, in the structure's order.", "The values with spin–orbit coupling rest on a further run, with no atom moved and the spins started along c. All the others leave it out.", "The magnetic orders were compared without spin–orbit coupling, which is strong on Ru, and can change which is lowest."], "caution": "Some of these results are doubtful; see the notes after them.", "values": {"magnetic_order": "antiferromagnetic", "kind_of_order_is_decided_in_this_method": true, "net_moment_μB_per_formula_unit": 0.0, "site_moments_μB": {"Ni": [1.68, -1.68], "Ru": [1.03, -1.03], "O1": [0.04, -0.04, 0.0], "O3": [0.13, -0.13]}, "with_spin_orbit": {"sizes_of_spin_moments_μB": {"Ni": 1.67, "Ru": 1.02}}, "without_it_on_the_same_k_points": {"sizes_of_spin_moments_μB": {"Ni": 1.68, "Ru": 1.03}}, "list_of_orders": [{"order": "the ground state's order (spins opposed in 5/6 of the Ni–Ru pairs at 3.95 Å and half of the Ni–Ni pairs at 5.54 Å)", "energy_meV_per_magnetic_atom": -24}, {"order": "spins opposed in 2/3 of the Ni–Ru pairs at 3.95 Å and all of the Ni–Ni pairs at 5.54 Å", "energy_meV_per_magnetic_atom": -23}, {"order": "Ni opposed to Ru (spins opposed in all of the Ni–Ru pairs at 3.95 Å and none of the Ni–Ni pairs at 5.54 Å)", "energy_meV_per_magnetic_atom": -23}, {"order": "parallel spins", "energy_meV_per_magnetic_atom": 0}]}, "structure": {"cell": {"a": 5.454, "b": 5.725, "c": 9.469, "beta": 123.71}, "sites": [["Bi", "4e", 0.2327, 0.0653, 0.7313], ["Ni", "2a", 0, 0, 0], ["Ru", "2d", 0.5, 0, 0.5], ["O", "4e", 0.1529, 0.0342, 0.2532], ["O", "4e", 0.1988, 0.6797, 0.0233], ["O", "4e", 0.3634, 0.22, 0.0538]], "relaxed_in": "r²SCAN+U (U = 2.4 eV on Ni)", "starting_structure": "a calculated one from the Alexandria database"}, "ground_state": {"method": "r²SCAN+U", "program": "dft", "energy_above_hull_meV_per_atom": 37}, "notes_on_the_results": {"notes": ["By their coarse meshes of k-points, the list's energies can be several meV off.", "Spins are opposed in 5/6 of the Ni–Ru pairs at 3.95 Å and in none of the Ni–Ni pairs at 5.45 Å. The pairs that O bridges at over 140° are Ni–O–Ru at 3.95 Å (146 to 148°), 5/6 opposed.", "This is the lowest state found from 21 collinear starts. The list's distances and energies, per Ni or Ru atom, are from rougher runs with fewer k-points, on the structure relaxed from parallel spins. With the two compared states relaxed and with the full k-points, this state lies 26 meV per Ni or Ru atom below parallel spins. The list leaves out further states, from −21 up.", "The ground state's band edges weren't searched for again with spin–orbit coupling, so its gap with that may be too wide.", "The crystal has moments on Ru, which has no U, and in our tests on such compounds the gap in r²SCAN+U was typically a third of HSE06's."]}}